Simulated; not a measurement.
{"formula": "LaPt2Si2", "space_group": "P2_1/c", "property": "relaxed structure and formation energy", "method": {"name": "r²SCAN", "program": "our DFT code", "known_error": "On alloys and other crystals with few anions or none in our tests, it missed measured formation enthalpies by 0.05 eV per atom and volumes by 1.5% on average. Its competing phases and elements may have used any of our builds. Put on one zero, their energies agreed within 0.13 meV per atom in nine of ten, but about one magnetic run in fifty ended in another state."}, "notes": ["A learned potential took the relaxation's first steps, and DFT finished it. No distortion of lower symmetry was looked for, except any that an order of spins or orbitals brings, so the crystal may be unstable against one.", "The values with spin–orbit coupling rest on a further run, with no atom moved. All the others leave it out. In our tests on six compounds, our DFT code and VASP differed by 0.01 eV per atom on average in the coupling's effect on the formation energy.", "The hull is built from a list of measured and predicted phases of these elements, in the same method. Most of those were relaxed by a learned potential and then loosely by DFT, which in a few left the potential's cell as it was.", "In our tests the cohesive energies of 22 transition metals missed by 0.4 eV per atom on average, and a compound carries its elements' errors in proportion.", "The states at the Fermi level are averaged over about 0.1 eV.", "A label such as Pt1 counts that element's sites, in the structure's order.", "The formation energy is relative to double hcp La, fcc Pt and diamond Si."], "values": {"formation_energy_eV_per_atom": -1.19, "energy_above_hull_meV_per_atom": 0, "cohesive_energy_eV_per_atom": 6.12, "band_gap_eV": 0.0, "states_at_fermi_level_per_eV_per_atom": 0.37, "unenhanced_sommerfeld_coefficient_mJ_per_K2_per_mol_of_atoms": 0.87, "density_g_per_cm3": 10.58, "volume_Å3_per_atom": 18.36, "magnetic_order": "none", "formation_energy_with_spin_orbit_eV_per_atom": -1.179, "band_gap_with_spin_orbit_eV": 0.0, "states_at_fermi_level_with_spin_orbit_per_eV_per_atom": 0.37, "dimensions_of_bonding": 3, "is_polar": false, "nearest_neighbours_Å": {"Pt–Si": 2.43, "La–Si": 3.19}, "neighbours": {"La": "8 Si at 3.19 to 3.45 Å and 8 Pt at 3.19 to 3.44 Å [1 more Si at 3.71 Å]", "Pt1": "5 Si (2 at 2.46, 2 at 2.47 and 1 at 2.51 Å) and 4 La at 3.24 to 3.33 Å", "Pt2": "4 Si at 2.43 to 2.55 Å, 3 Pt (1 at 2.93 and 2 at 2.94 Å) and 4 La at 3.19 to 3.44 Å", "Si1": "4 Pt (2 at 2.46 and 2 at 2.47 Å), 4 Si (1 at 3.01, 2 at 3.06 and 1 at 3.14 Å) and 4 La (1 at 3.21, 2 at 3.22 and 1 at 3.23 Å)", "Si2": "5 Pt at 2.43 to 2.55 Å and 4 La at 3.19 to 3.45 Å [1 more La at 3.71 Å]"}, "lowest_mixture_of_other_formulas": [{"formula": "La2Pt3Si5", "space_group": "Ibam", "share_of_atoms": 0.545, "formation_energy_eV_per_atom": -1.063, "structure_is_by_analogy": true}, {"formula": "La2Pt7Si4", "space_group": "Pnma", "share_of_atoms": 0.236, "formation_energy_eV_per_atom": -1.088, "structure_is_by_analogy": true}, {"formula": "LaPt2Si", "space_group": "Cmcm", "share_of_atoms": 0.218, "formation_energy_eV_per_atom": -1.232, "structure_is_from": "OQMD"}], "energy_above_that_mixture_meV_per_atom": -84}, "measured": ["Measured on LaPt2Si2 (CaBe2Ge2 type, P4/nmm): band gap 0 eV (a metal, no gap).", "Measured on LaPt2Si2 (P4/nmm): band gap 0 eV (a metal, no gap)."], "structure": {"cell": {"a": 9.759, "b": 4.342, "c": 8.669, "beta": 90.54}, "sites": [["La", "4e", 0.2434, 0.2436, 0.1266], ["Pt", "4e", 0.1202, 0.7414, 0.3769], ["Pt", "4e", 0.4996, 0.7002, 0.1357], ["Si", "4e", -0.0001, 0.2396, 0.3742], ["Si", "4e", 0.377, 0.7157, 0.3839]], "relaxed_in": "r²SCAN", "before_relaxation": {"source": "a calculated one from the Open Quantum Materials Database", "space_group": "P2_1/c", "cell": {"a": 9.753, "b": 4.366, "c": 8.712, "beta": 90.52}, "sites": [["La", "4e", 0.2431, 0.243, 0.1264], ["Pt", "4e", 0.1205, 0.7408, 0.3767], ["Pt", "4e", 0.4997, 0.701, 0.1353], ["Si", "4e", 0.0003, 0.2389, 0.3743], ["Si", "4e", 0.3763, 0.7137, 0.3842]]}}, "notes_on_the_results": {"notes": ["Another structure of this formula, one from the Materials Project in space group P4/nmm, lies 1 meV per atom above the crystal, which counts as a tie, and has nearly the same volume.", "The relaxed crystal is itself among the listed phases, one built by analogy with a form of LaPt₂Ge₂.", "No lower state came from starting with parallel or opposed spins."]}, "run_times": {"relaxation_and_ground_state": ["The learned potential PET-MAD, first guess at the structure, which DFT may not use (20 atoms): 21 s on 4 vCPUs (AMD EPYC).", "Our DFT code, r²SCAN single point, 11 runs: from 9 s (20 atoms, 96 k-points, spin-polarised, light settings) to 60 s (40 atoms, 48 k-points, spin-polarised, light settings) on 16 vCPUs, summing to 4.1 min.", "Our DFT code, r²SCAN relaxation, 2 runs (20 atoms, 5 steps): 12 s (108 k-points) and 37 s (252 k-points) on 16 vCPUs.", "Our DFT code, r²SCAN single point with band energies (20 atoms, 126 k-points, bands at 192 k-points): 16 s on 16 vCPUs (AMD EPYC).", "Our DFT code, r²SCAN single point with density of states (20 atoms, 72 k-points, 576-point k-mesh for the density of states): 32 s on 16 vCPUs (Intel Xeon).", "Our DFT code, r²SCAN+SOC single point with density of states (20 atoms, 72 k-points, 576-point k-mesh for the density of states): 77 s on 16 vCPUs (AMD EPYC).", "Together these used 1.9 vCPU-hours."]}}